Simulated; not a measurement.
{"formula": "CaLa4Y3Te8", "space_group": "R-3m", "property": "plasma frequency and Fermi velocity", "method": {"name": "r²SCAN+rVV10", "program": "The DFT code and BoltzTraP2 26.3.1", "known_error": "In our tests on 28 metals, its plasma frequencies missed the measured ones by 13% in the median and were mostly too high, most of all in the magnets Fe and FeSn, at 1.7 and 2.6 times the measured."}, "notes": ["BoltzTraP2 interpolated the bands from 7106 irreducible k-points. The sums over the Fermi surface are at 300 K, without spin–orbit coupling. The plasma frequency is Drude's, unscreened. All electrons are taken to have one mean free path λ, which isn't calculated. Correlations that make electrons heavier are left out."], "structure": {"cell": {"a": 8.887, "c": 22.134}, "sites": [["Ca", "3a", 0, 0, 0], ["La", "3b", 0, 0, 0.5], ["La", "9d", 0.5, 0, 0.5], ["Y", "9e", 0.5, 0, 0], ["Te", "6c", 0, 0, 0.2557], ["Te", "18h", 0.1661, 0.8339, 0.5889]], "relaxed_in": "r²SCAN+rVV10", "starting_structure": "a calculated one from the Alexandria database"}, "values": {"plasma_frequency_eV": 4.1, "rms_fermi_velocity_1e5_m_per_s": 6.04, "resistivity_times_mean_free_path_1e-16_ohm_m2": 18.8, "lowest_plasma_frequency_eV": 4.02, "highest_plasma_frequency_eV": 4.26, "resistivity_times_mean_free_path_along_best_axis_1e-16_ohm_m2": 17.6, "resistivity_times_mean_free_path_along_worst_axis_1e-16_ohm_m2": 19.5}, "ground_state": {"method": "r²SCAN+rVV10", "program": "dft", "energy_above_hull_meV_per_atom": 20, "magnetic_order": "none"}, "notes_on_the_results": {"notes": ["The plasma frequency is 4.02 eV in the ab plane and 4.26 along c, with a root mean square of 4.10. On their own k-mesh, these sums have 0.56 states per eV and atom at the Fermi level.", "The resistivity times λ is 19.5 × 10⁻¹⁶ Ω m² in the ab plane and 17.6 along c, with a harmonic mean of 18.8."]}, "run_times": {"this_property": ["r²SCAN+rVV10 single point with band energies, 19 runs (16 atoms, 98 k-points): from 10 s (bands at 28 k-points) to 6.4 min (bands at 1,248 k-points) on 16 vCPUs, summing to 49 min.", "BoltzTraP2, band interpolation and Boltzmann transport, 6 runs (16 atoms): from 4 s (8 bands, 28 irreducible k-points) to 39 s (9 bands, 2,496 irreducible k-points) on 4 vCPUs (AMD EPYC), summing to 64 s.", "BoltzTraP2, band interpolation and Boltzmann transport (16 atoms, 9 bands, 7,106 irreducible k-points): 3.4 min on 32 vCPUs (AMD EPYC).", "Together these used 15 vCPU-hours."]}}